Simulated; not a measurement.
{"formula": "ZnAl2Se2S2", "space_group": "C2", "property": "Pockels effect", "method": {"name": "r²SCAN perturbation theory for χ⁽²⁾, the Raman tensors, the Born charges and the vibrations at Γ, in a clamped cell at 0 K and at low optical frequency", "program": "The DFT code, with our own scripts for combining those by Veithen, Gonze and Ghosez's formula", "known_error": "In our tests on ten bulk crystals with gaps over 1.5 eV in r²SCAN, a main entry was typically 16% from the measured one and 0.6 to 1.3 times it, but three or four times off against films of AlN and GaN, and other entries were rougher."}, "notes": ["r is in Voigt's notation, with x along a, y along b and z normal to both. Symmetry gives the entries that aren't listed, and all change sign in the inverted crystal.", "Each largest value is over all polarisations of the light and directions of the field. The field's sense, which isn't given, is the one that makes r positive, and its parts' signs follow that.", "A field E changes the refractive index n by −n³rE/2.", "The electrons' and the ions' parts are given for the six largest entries only.", "The remaining notes are on the crystal's structure and ground state.", "The gap in r²SCAN is typically 20 to 30% too narrow, by our tests."], "caution": "The crystal's structure or ground state is in some doubt; see the notes after the results.", "structure": {"cell": {"a": 7.628, "b": 10.602, "c": 5.439, "beta": 134.18}, "sites": [["Zn", "2a", 0, 0, 0], ["Al", "2a", 0, 0.4998, 0], ["Al", "2b", 0, 0.7402, 0.5], ["Se", "4c", 0.2345, 0.3641, 0.4903], ["S", "4c", 0.2372, 0.624, 0.9884]], "relaxed_in": "r²SCAN", "starting_structure": "a calculated one from the Materials Project"}, "values": {"largest_r_pm_per_V": 2.06, "largest_n3r_pm_per_V": 24.6, "largest_n3r_over_the_permittivity_along_the_field_pm_per_V": 3.04, "of_the_largest_r": {"light_polarised": "at θ = 37° from z and φ = 91° from x", "field": "at θ = 29° from z and φ = 100° from x", "electrons_part_pm_per_V": 1.77, "ions_part_pm_per_V": 0.3, "clamped_permittivity_along_the_field": 8.07, "vibrations_that_give_most": [{"frequency_cm-1": 216, "part_pm_per_V": 0.37, "kinetic_energy": "58% on S and 27% on Se"}, {"frequency_cm-1": 110, "part_pm_per_V": 0.24, "kinetic_energy": "37% on Zn, 28% on S and 26% on Se"}, {"frequency_cm-1": 146, "part_pm_per_V": -0.21, "kinetic_energy": "89% on Se"}]}, "r_pm_per_V": {"r43": 1.87, "r32": 1.68, "r61": -1.66, "r12": -1.63, "r22": -0.25, "r41": -0.21, "r63": -0.17, "r52": -0.09}, "electrons_parts_pm_per_V": {"r43": 1.58, "r32": 1.55, "r61": -1.42, "r12": -1.43, "r22": -0.27, "r41": -0.13}, "ions_parts_pm_per_V": {"r43": 0.29, "r32": 0.13, "r61": -0.23, "r12": -0.21, "r22": 0.02, "r41": -0.08}, "refractive_indices_for_light_polarised": {"at θ = 88° from z and φ = 180° from x": 2.266, "along b": 2.27, "at θ = 2° from z and φ = 0° from x": 2.292}}, "ground_state": {"method": "r²SCAN", "program": "dft", "energy_above_hull_meV_per_atom": 9, "magnetic_order": "none"}, "notes_on_the_results": {"notes": ["The electrons' response keeps r²SCAN's own gap, which is about 3.0 eV on its k-mesh, though a mesh can miss the band edges. The cell is clamped, as above its acoustic resonances, so the part that a piezoelectric strain adds is left out.", "The product n³r is largest for about the same light and field as r.", "The ratio of n³r to the clamped permittivity along the field is largest for about the same light and field as r.", "The remaining notes are on the crystal's structure and ground state.", "Learned potentials relaxed some other structures of this formula and put them higher, and DFT didn't calculate them, so one may still be lower."]}, "run_times": {"this_property": ["r²SCAN DFPT Raman tensors and χ⁽²⁾ with their ground state (7 atoms, 3×3×3 k-mesh, 200-point k-mesh for the density and further k-points of its own for the field's response): 1.8 min on 16 vCPUs (AMD EPYC).", "r²SCAN DFPT Γ-point phonons, permittivity and Born charges with their ground state (7 atoms, 75 k-points, further k-points of its own for the field's response): 1.7 min on 4 vCPUs (Intel Xeon 6975P-C).", "Together these used 36 vCPU-minutes."]}}